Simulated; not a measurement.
{"formula": "VB3", "space_group": "C2/m", "property": "orbital make-up of the electronic states", "method": {"name": "r²SCAN, with Löwdin's projections of the states", "program": "our DFT code", "known_error": "In our tests on 61 crystals, our DFT code and VASP agreed within 0.05 eV on a centre and 1 point on a share nine times in ten, but another choice of orbitals often changes a share by 10 to 60% of itself, and typically moves a centre by 0.1 eV, or by 0.3 for an early metal's d and 0.7 for a metal's p."}, "notes": ["Our DFT code projects the states on free atoms' orbitals, made orthogonal by Löwdin's method, and our own script averages over energy, so counts and shares are approximate.", "A shell's centre is the mean energy of the middle 80% of its filled states, over all its element's atoms, and its marks are the means around their 10% and 90% points. Its count includes its share of the bonds, so a formally empty shell has one too.", "Energies are from the Fermi level, and states are counted down to −17 eV. A shell may have gaps between its marks, so its centre is a mean and needn't be a level. Weight in a distant band can pull a mark far out, and the centre too.", "Densities of states are of both spins, and are converged to about 5%, except beside narrow peaks and in dips. Those at the Fermi level are averaged over about 0.1 eV, so beside a steep edge they take in its tail.", "The rest of the states lies in shells that aren't named, such as most elements' outer s, or in no orbital, as between the atoms. Most metals' empty p shells aren't projected on, so their neighbours' counts and shares take in part of that weight."], "structure": {"cell": {"a": 7.586, "b": 2.942, "c": 5.89, "beta": 110.31}, "sites": [["V", "4i", 0.1914, 0, 0.1668], ["B", "4i", 0.0554, 0, 0.7162], ["B", "4i", 0.19, 0, 0.5257], ["B", "4i", 0.462, 0, 0.1229]], "relaxed_in": "r²SCAN", "starting_structure": "a calculated one from the Open Quantum Materials Database"}, "values": {"filled_shells": {"V 3d": {"electrons_per_atom": 3.9, "centre_eV": -3.1, "lower_mark_eV": -7.7, "upper_mark_eV": -0.6}, "B 2p": {"electrons_per_atom": 2.4, "centre_eV": -5.46, "lower_mark_eV": -10.6, "upper_mark_eV": -2.3}}, "states_at_the_fermi_level_per_eV_per_atom": 0.18, "mean_states_per_eV_per_atom_in_ranges_from_the_fermi_level": {"−1.5 to 0 eV": 0.22, "−0.3 to 0 eV": 0.18, "0 to 0.3 eV": 0.16, "0 to 1.5 eV": 0.25}, "shares_at_the_fermi_level_percent": {"V 3d": 79, "B 2p": 19, "the rest": 2}, "states_at_the_fermi_level_per_eV_per_atom_of_its_element": {"V 3d": 0.57, "B 2p": 0.046}}, "ground_state": {"method": "r²SCAN", "program": "our DFT code", "energy_above_hull_meV_per_atom": 35, "magnetic_order": "none"}, "notes_on_the_results": {"notes": ["Within 1.5 eV of the Fermi level the density of states, per eV and atom and averaged over about 0.1 eV, is highest (0.51) at the upper end of that range. Within 1.5 eV of the Fermi level it is lowest (0.11) at +0.40 eV."]}, "run_times": {"this_property": ["Our DFT code, r²SCAN single point with density of states (8 atoms, 1,183 k-points, 6,912-point k-mesh for the density of states): 21 s on 16 vCPUs (AMD EPYC)."]}}